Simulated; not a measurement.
{"formula": "Sr2InGa2", "space_group": "C2/m", "property": "relaxed structure and formation energy", "method": {"name": "r²SCAN", "program": "dft", "known_error": "On alloys and other crystals with few anions or none in our tests, it missed measured formation enthalpies by 0.05 eV per atom and volumes by 1.5% on average. Its competing phases and elements may have used any of our builds. Put on one zero, their energies agreed within 0.13 meV per atom in nine of ten, but about one magnetic run in fifty ended in another state."}, "notes": ["A learned potential took the relaxation's first steps, and DFT finished it. No distortion of lower symmetry was looked for, except any that an order of spins or orbitals brings, so the crystal may be unstable against one.", "The hull is built from a list of measured and predicted phases of these elements, in the same method. Most of those were relaxed by a learned potential and then loosely by DFT, which in a few left the potential's cell as it was.", "The states at the Fermi level are averaged over about 0.1 eV.", "A label such as Sr1 counts that element's sites, in the structure's order.", "The formation energy is relative to fcc Sr (ferromagnetic in r²SCAN, unlike the real metal; the moments lower that metal by about 8 meV per Sr atom), tetragonal In and α-Ga.", "Our list of phases has no other structure of this formula, so none was compared."], "structure": {"cell": {"a": 11.665, "b": 4.756, "c": 11.616, "beta": 118.5}, "sites": [["Sr", "4i", 0.0058, 0, 0.3262], ["Sr", "4i", 0.1892, 0, 0.1061], ["In", "4i", 0.2793, 0, 0.65], ["Ga", "4i", 0.3682, 0, 0.4504], ["Ga", "4i", 0.4819, 0, 0.1042]], "relaxed_in": "r²SCAN", "before_relaxation": {"source": "a calculated one from the Alexandria database", "space_group": "C2/m", "cell": {"a": 11.799, "b": 4.79, "c": 11.657, "beta": 118.48}, "sites": [["Sr", "4i", 0.0042, 0, 0.3254], ["Sr", "4i", 0.1884, 0, 0.1052], ["In", "4i", 0.2793, 0, 0.6491], ["Ga", "4i", 0.3679, 0, 0.4483], ["Ga", "4i", 0.48, 0, 0.1053]]}}, "values": {"formation_energy_eV_per_atom": -0.533, "energy_above_hull_meV_per_atom": 54, "cohesive_energy_eV_per_atom": 2.87, "band_gap_eV": 0.0, "states_at_fermi_level_per_eV_per_atom": 0.45, "unenhanced_sommerfeld_coefficient_mJ_per_K2_per_mol_of_atoms": 1.06, "density_g_per_cm3": 5.04, "volume_Å3_per_atom": 28.32, "magnetic_order": "none", "dimensions_of_bonding": 3, "is_polar": false, "nearest_neighbours_Å": {"Ga–Ga": 2.65, "In–Ga": 2.84, "Sr–Ga": 3.3}, "neighbours": {"Sr1": "7 Ga at 3.30 to 3.76 Å, 4 In (2 at 3.37, 1 at 3.47 and 1 at 3.59 Å) and 4 Sr (1 at 4.04 and 3 at 4.10 Å)", "Sr2": "6 Ga at 3.31 to 3.52 Å, 2 In at 3.58 Å and 6 Sr at 3.90 to 4.13 Å", "In": "4 Ga (2 at 2.84, 1 at 2.88 and 1 at 2.96 Å) and 6 Sr at 3.37 to 3.59 Å", "Ga1": "1 Ga at 2.72 Å, 3 In (2 at 2.84 and 1 at 2.96 Å) and 6 Sr at 3.30 to 3.76 Å", "Ga2": "1 Ga at 2.65 Å, 1 In at 2.88 Å (Ga–Ga–In 114°) and 7 Sr (2 at 3.31, 2 at 3.38 and 3 at 3.42 Å)"}, "shortest_distances_of_other_pairs_Å": {"In–In": 4.0}, "lowest_mixture_of_other_formulas": [{"formula": "SrGa2", "space_group": "P6/mmm", "share_of_atoms": 0.6, "formation_energy_eV_per_atom": -0.602, "structure_is_from": "the Materials Project"}, {"formula": "SrIn", "space_group": "Fdd2", "share_of_atoms": 0.4, "formation_energy_eV_per_atom": -0.564, "structure_is_from": "the Materials Project"}], "energy_above_that_mixture_meV_per_atom": 54}, "notes_on_the_results": {"notes": ["No moments survive from a start with parallel spins."]}, "run_times": {"relaxation_and_ground_state": ["The learned potential PET-MAD, first guess at the structure, which DFT may not use (10 atoms): 19 s on 4 vCPUs (AMD EPYC).", "r²SCAN single point, 2 runs (10 atoms): 16 s (128 k-points, light settings) and 23 s (40 k-points, spin-polarised) on 4 vCPUs (AMD EPYC).", "r²SCAN single point, 2 runs (10 atoms): 9 s (128 k-points, spin-polarised, light settings) and 13 s (450 k-points) on 16 vCPUs (AMD EPYC).", "r²SCAN relaxation (10 atoms, 128 k-points, 5 steps): 12 s on 16 vCPUs (AMD EPYC).", "r²SCAN single point with band energies (10 atoms, 192 k-points, bands at 270 k-points): 20 s on 16 vCPUs (AMD EPYC).", "Together these used 18 vCPU-minutes."]}}